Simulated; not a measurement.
{"formula": "Ba3ZnRu2O9", "space_group": "P6_3/mmc", "property": "magnetic ordering temperature, exchange couplings and magnons", "method": {"name": "r²SCAN linear response, with a classical Monte Carlo", "program": "The DFT code and UppASD 6.0.2"}, "notes": ["The spins are turned slightly, with all the electrons free to relax, and the energy is mapped on E = −Σ J e·e over pairs of unit vectors, so a positive J favours parallel spins.", "The magnons are from linear spin-wave theory without anisotropy.", "The Curie–Weiss temperature is much rougher than an ordering temperature, and can have the wrong sign where couplings compete.", "A coupling's neighbours are the number of such pairs that an atom of its first site has, on average.", "With the same couplings, quantum spins S would have mean-field and Curie–Weiss temperatures (S + 1)/S times as large as these classical ones.", "An element's sites are numbered as they come in the structure.", "The remaining notes are on the crystal's structure and ground state.", "r²SCAN can choose the wrong magnetic order, or give one to a crystal that really has none."], "caution": "Some of these results are doubtful; see the notes after them.", "structure": {"cell": {"a": 5.779, "c": 14.187}, "sites": [["Ba", "2b", 0, 0, 0.25], ["Ba", "4f", "1/3", "2/3", 0.0898], ["Zn", "2a", 0, 0, 0], ["Ru", "4f", "1/3", "2/3", 0.654], ["O", "6h", 0.5164, 0.0328, 0.25], ["O", "12k", 0.1716, 0.3432, 0.5838]], "relaxed_in": "r²SCAN", "starting_structure": "a calculated one from the Materials Project"}, "values": {"neel_temperature_K": 104, "mean_field_temperature_K": 252, "curie_weiss_temperature_K": -336, "model_keeps_the_order": true, "magnon_bandwidth_meV": 57, "fastest_magnon_speed_km_per_s": 30, "slowest_magnon_speed_km_per_s": 6.8, "mean_spins_with_what_they_induce_μB": {"Ru": 2.79}, "chief_couplings": [{"pair": "Ru–Ru", "distance_Å": 2.72, "neighbours": 1, "spins": "opposed", "J_meV": -36.4}, {"pair": "Ru–Ru", "distance_Å": 5.5, "neighbours": 3, "spins": "opposed", "J_meV": -12.5}, {"pair": "Ru–Ru", "distance_Å": 5.78, "neighbours": 6, "spins": "parallel", "J_meV": -2.0}, {"pair": "Ru–Ru", "distance_Å": 6.39, "neighbours": 6, "spins": "opposed", "J_meV": -0.32}]}, "measured": ["Measurements find no magnetic order, down to 0.037 K (quoted by Trebst, arXiv:1701.07056, 2017)."], "ground_state": {"method": "r²SCAN", "program": "dft", "energy_above_hull_meV_per_atom": 0, "magnetic_order": "antiferromagnetic"}, "notes_on_the_results": {"notes": ["With all its spins parallel, the crystal lies 259 meV per spin above this order in r²SCAN, which is far more than in the model. So its spins don't follow the model, and none of these values can be relied on.", "In this calculation it is an insulator. The moment on O2 (0.24 μB) counts as induced, and not as a spin. Induced moments are by Hirshfeld's partitioning.", "All of one atom's couplings add up to: Ru +65.2 meV. In such a sum each counts as positive where it favours this order. The model fades them out between 7 and 14 Å, and each sum is of the faded ones, though the chief couplings are given whole. In the model, parallel spins lie 76 meV per spin above this order, with the structure held.", "In the model this order is stable against every small turn, so no spiral, canting or other order lies lower.", "The response is on a k-mesh of 50 points, with a smearing of 0.05 eV.", "Moments on 4d and 5d elements, here Ru, often shrink when they're turned far, which this model leaves out.", "The remaining notes are on the crystal's structure and ground state.", "Against the structure on which the magnetic orders were first compared, the lowest one's relaxation strains the crystal by up to 1.9% and shifts atoms by up to 0.11 Å.", "Without a U, the gap in r²SCAN of a compound with moments on an open d shell can be several times too narrow.", "The ground state leaves out spin–orbit coupling, which is strong on Ru, and can change or remove the moments, and with them the order and any gap."]}, "run_times": {"this_property": ["r²SCAN single point (30 atoms, 50 k-points, spin-polarised, light settings): 45 s on 4 vCPUs (AMD EPYC).", "r²SCAN single point with exchange couplings (30 atoms, 50 k-points, spin-polarised): 5.8 min on 16 vCPUs (Intel Xeon).", "UppASD, classical Heisenberg Monte Carlo temperature scan with the model's ground state and spin waves (4 spins and 220 couplings per cell, supercells of some thousands of spins): 1.8 min on 2 vCPUs (AMD EPYC).", "Together these used 1.7 vCPU-hours."]}}